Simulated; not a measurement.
{"formula": "Sc2NiRhAl4", "space_group": "Amm2", "property": "plasma frequency and Fermi velocity", "method": {"name": "r²SCAN", "program": "The DFT code and BoltzTraP2 26.3.1", "known_error": "In our tests on 28 metals, its plasma frequencies missed the measured ones by 13% in the median and were mostly too high, most of all in the magnets Fe and FeSn, at 1.7 and 2.6 times the measured."}, "notes": ["BoltzTraP2 interpolated the bands from 283 irreducible k-points. The sums over the Fermi surface are at 300 K, without spin–orbit coupling. The plasma frequency is Drude's, unscreened. All electrons are taken to have one mean free path λ, which isn't calculated. Correlations that make electrons heavier are left out."], "structure": {"cell": {"a": 6.826, "b": 4.045, "c": 9.512}, "sites": [["Sc", "2a", 0, 0, 0], ["Sc", "2b", 0.5, 0, 0.1347], ["Ni", "2a", 0, 0, 0.2767], ["Rh", "2b", 0.5, 0, 0.8556], ["Al", "4c", 0.1918, 0, 0.7128], ["Al", "4c", 0.2949, 0, 0.4188]], "relaxed_in": "r²SCAN", "starting_structure": "a calculated one from the Open Quantum Materials Database"}, "values": {"plasma_frequency_eV": 3.9, "rms_fermi_velocity_1e5_m_per_s": 4.02, "resistivity_times_mean_free_path_1e-16_ohm_m2": 14.2, "lowest_plasma_frequency_eV": 3.1, "highest_plasma_frequency_eV": 4.6, "resistivity_times_mean_free_path_along_best_axis_1e-16_ohm_m2": 11.0, "resistivity_times_mean_free_path_along_worst_axis_1e-16_ohm_m2": 19.7}, "ground_state": {"method": "r²SCAN", "program": "dft", "energy_above_hull_meV_per_atom": 27, "magnetic_order": "none"}, "notes_on_the_results": {"notes": ["The plasma frequency is 4.60 eV along b, 3.85 along c and 3.10 along a, with a root mean square of 3.90. On their own k-mesh, these sums have 0.59 states per eV and atom at the Fermi level.", "The resistivity times λ is 11.0 × 10⁻¹⁶ Ω m² along b, 14.2 along c and 19.7 along a, with a harmonic mean of 14.2."]}, "run_times": {"this_property": ["r²SCAN single point with band energies (8 atoms, 320 k-points, bands at 108 k-points): 34 s on 4 vCPUs (AMD EPYC).", "r²SCAN single point with band energies, 2 runs (8 atoms, 320 k-points): 14 s (bands at 320 k-points) and 15 s (bands at 283 k-points) on 16 vCPUs (AMD EPYC).", "BoltzTraP2, band interpolation and Boltzmann transport, 2 runs (8 atoms, 5 bands): 3 s (108 irreducible k-points) and 6 s (283 irreducible k-points) on 4 vCPUs (AMD EPYC).", "Together these used 11 vCPU-minutes."]}}